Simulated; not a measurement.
{"formula": "RhPS", "space_group": "P2_13", "property": "Bader charges", "method": {"name": "r²SCAN, with Bader's analysis of the density", "program": "our DFT code", "known_error": "In our tests on over 100 crystals, our DFT code's and VASP's mean charges of an element differed by 0.01 e in the median, and by about 0.3 e at most, in perchlorates, where our DFT code's match a calculation with all the electrons."}, "notes": ["A Bader charge is not an oxidation state: in a salt it's usually smaller, and in an alloy it also counts how the atoms share the space.", "Our own script averages the atoms' charges, and gives any maximum of the density on a bond between two like atoms of a non-metal or metalloid to those atoms.", "The remaining notes are on the crystal's structure and ground state.", "The gap in r²SCAN is typically 20 to 30% too narrow, by our tests."], "structure": {"cell": {"a": 5.664}, "sites": [["Rh", "4a", 0.0065, 0.0065, 0.0065], ["P", "4a", 0.6097, 0.6097, 0.6097], ["S", "4a", 0.39, 0.39, 0.39]], "relaxed_in": "r²SCAN", "starting_structure": "a calculated one from the Materials Project"}, "values": {"mean_charges_e": {"Rh": 0.26, "P": 0.31, "S": -0.57}, "mean_basin_volumes_Å3": {"Rh": 14.6, "P": 14.2, "S": 16.6}}, "ground_state": {"method": "r²SCAN", "program": "our DFT code", "energy_above_hull_meV_per_atom": 17, "magnetic_order": "none"}, "notes_on_the_results": {"notes": ["The remaining notes are on the crystal's structure and ground state.", "The crystal lies 17 meV per atom above another structure of this formula, one from Alexandria in space group Pca2_1."]}, "run_times": {"this_property": ["Our DFT code, r²SCAN single point with Bader charges (12 atoms, 250 k-points): 20 s on 4 vCPUs (AMD EPYC)."]}}